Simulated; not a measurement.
{"formula": "Ag6SeSF2", "space_group": "P1", "property": "electronic permittivity and Born charges", "method": {"name": "HSE06 perturbation theory, with the ions held, on the structure from r²SCAN", "program": "dft", "known_error": "In our tests of HSE06 on 19 crystals without moments, the electronic permittivity was typically 2% from the measured one, and at worst 35% too low."}, "notes": ["The indices and the reflectance, at normal incidence, hold well below the gap and above the vibrations, and the polarisability is by Clausius and Mossotti's relation. A single permittivity is a mean over directions, and the single index and the reflectance follow from the mean electronic permittivity. The principal indices are listed lowest first, and the birefringence is their spread.", "Tensors have x along a and y in the plane of a and b, and a Born tensor is that of the atom at its site's listed position, with a row for each direction of the field. An element's sites are numbered in the structure's order.", "The structure's stability wasn't tested in HSE06.", "The remaining notes are on the crystal's structure and ground state.", "r²SCAN puts Cu's and Ag's filled d levels too high, so such a compound's gap is typically 0.6 to 1.1 eV too narrow, and can close."], "caution": "Some of these results are doubtful; see the notes after them.", "values": {"electronic_permittivity": 6.45, "refractive_index": 2.54, "principal_refractive_indices": [2.441, 2.498, 2.672], "birefringence": 0.232, "reflectance_below_the_gap": 0.189, "electronic_polarisability_Å3_per_formula_unit": 28.8, "electronic_permittivity_tensor": [[6.15, 0.08, -0.34], [0.08, 6.48, -0.43], [-0.34, -0.43, 6.71]], "born_charges_e": [{"site": "Ag1", "mean": 0.75, "tensor": [[0.77, 0.2, -0.26], [0.15, 0.79, -0.27], [-0.37, -0.25, 0.68]]}, {"site": "Ag2", "mean": 1.19, "tensor": [[0.87, 0.1, -0.06], [-0.06, 1.49, -0.03], [0.01, -0.11, 1.21]]}, {"site": "Ag3", "mean": 0.7, "tensor": [[0.8, -0.21, 0.27], [-0.2, 0.67, -0.11], [0.43, -0.11, 0.64]]}, {"site": "Ag4", "mean": 1.4, "tensor": [[1.4, -0.12, -0.09], [-0.1, 1.3, -0.11], [-0.13, -0.1, 1.51]]}, {"site": "Ag5", "mean": 1.05, "tensor": [[0.55, -0.16, 0.09], [-0.05, 1.37, 0.11], [0.08, 0.04, 1.21]]}, {"site": "Ag6", "mean": 1.25, "tensor": [[1.15, 0.2, -0.04], [0.14, 1.03, -0.05], [-0.16, 0.05, 1.56]]}, {"site": "Se", "mean": -1.15, "tensor": [[-0.73, -0.01, 0.27], [-0.02, -1.39, 0.08], [0.08, 0.37, -1.34]]}, {"site": "S", "mean": -1.73, "tensor": [[-1.85, -0.05, 0.05], [-0.12, -1.52, 0.13], [0.1, -0.09, -1.81]]}, {"site": "F1", "mean": -1.69, "tensor": [[-1.34, 0.11, -0.13], [0.19, -1.7, 0.2], [-0.1, 0.23, -2.01]]}, {"site": "F2", "mean": -1.78, "tensor": [[-1.63, -0.05, -0.11], [0.07, -2.05, 0.05], [0.06, -0.02, -1.66]]}]}, "structure": {"cell": {"a": 6.123, "b": 6.396, "c": 6.385, "alpha": 61.15, "beta": 64.39, "gamma": 62.47}, "sites": [["Ag", "1a", 0, 0, 0], ["Ag", "1a", 0.0258, 0.6277, 0.8346], ["Ag", "1a", 0.0957, 0.4034, 0.5078], ["Ag", "1a", 0.3201, 0.8047, 0.3064], ["Ag", "1a", 0.5473, 0.837, 0.6215], ["Ag", "1a", 0.6477, 0.2969, 0.3427], ["Se", "1a", 0.3668, 0.1815, 0.8189], ["S", "1a", 0.7907, 0.6831, 0.2613], ["F", "1a", 0.6752, 0.4451, 0.9342], ["F", "1a", 1.0003, 0.0489, 0.5359]], "relaxed_in": "r²SCAN", "starting_structure": "a calculated one from the Alexandria database"}, "ground_state": {"method": "r²SCAN", "program": "dft", "energy_above_hull_meV_per_atom": 17, "magnetic_order": "none"}, "notes_on_the_results": {"notes": ["Where the gap without exact exchange is narrow or closed, as it is here, HSE06's electronic permittivity can be far off."]}, "run_times": {"this_property": ["HSE06 single point (10 atoms, 48 k-points): 32 s on 16 vCPUs (Intel Xeon).", "HSE06 DFPT permittivity and Born charges with their ground state (10 atoms, 48 k-points, further k-points of its own for the field's response): 9.8 min on 16 vCPUs (Intel Xeon).", "Together these used 2.8 vCPU-hours."]}}